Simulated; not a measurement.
{"formula": "Zr2Fe2Zn", "space_group": "Immm", "property": "magnetic ground state among collinear orders", "method": {"name": "r²SCAN", "program": "dft", "known_error": "On metals of V to Ni other than oxides and halides in our tests, it told rightly whether a magnet has a net moment or is an antiferromagnet in 82 of 96, made strong magnets' net moments 14% too large on average, and gave moments to 13 of 22 that have no magnetic order. Its competing phases and elements may have used any of our builds. Put on one zero, their energies agreed within 0.13 meV per atom in nine of ten, but about one magnetic run in fifty ended in another state."}, "notes": ["The moments are spins alone, and a site's is that within a sphere whose radius is about 0.4 of its atom's shortest bond.", "r²SCAN puts the magnetic metals Cr, Fe and Co too low in energy beside many of their compounds, so one that has been made can seem unstable, most of all where that element is among its competing phases.", "Plain r²SCAN's moments in the antiferromagnetic metals that we tested were about right where the measured ones are large, but 1 to 2 μB too high where those are about 2 μB or less. Plain r²SCAN also gives moments, small or large, to many metals that have no magnetic order."], "caution": "Some of these results are doubtful; see the notes after them.", "structure": {"cell": {"a": 4.02, "b": 5.307, "c": 7.753}, "sites": [["Zr", "4i", 0, 0, 0.2952], ["Fe", "4g", 0, 0.2879, 0], ["Zn", "2b", 0, 0.5, 0.5]], "relaxed_in": "r²SCAN", "starting_structure": "a calculated one from the Alexandria database"}, "values": {"magnetic_order": "antiferromagnetic", "kind_of_order_is_decided_in_this_method": true, "net_moment_μB_per_formula_unit": 0.0, "site_moments_μB": {"Zr": [0.08, -0.08], "Fe": [2.04, -2.04], "Zn": [0.05, -0.05]}, "list_of_orders": [{"order": "the ground state's order (spins opposed in none of the Fe–Fe pairs at 2.22 Å, none at 3.06 Å, none at 4.02 Å and all at 4.42 Å)", "energy_meV_per_magnetic_atom": -17.0}, {"order": "spins opposed in none of the Fe–Fe pairs at 2.22 Å, none at 3.06 Å, none at 4.02 Å and half at 4.42 Å", "energy_meV_per_magnetic_atom": -1.1}, {"order": "parallel spins", "energy_meV_per_magnetic_atom": 0}, {"order": "spins opposed in none of the Fe–Fe pairs at 2.22 Å, all at 3.06 Å, none at 4.02 Å and half at 4.42 Å", "energy_meV_per_magnetic_atom": 12.2}, {"order": "spins opposed in all of the Fe–Fe pairs at 2.22 Å, all at 3.06 Å, none at 4.02 Å and all at 4.42 Å", "energy_meV_per_magnetic_atom": 130}]}, "ground_state": {"method": "r²SCAN", "program": "dft", "energy_above_hull_meV_per_atom": 180}, "notes_on_the_results": {"notes": ["By their coarse meshes of k-points, the list's energies can be several meV off.", "Spins are parallel out to 4.02 Å, and opposed in all of the Fe–Fe pairs at 4.39 Å and in none at 4.61 Å. The spins form alternating (001) layers, 3.9 Å apart.", "This is the lowest state found from 18 collinear starts. The list's distances and energies, per Fe, are from rougher runs with fewer k-points, on the structure relaxed from parallel spins. With the two compared states relaxed and with the full k-points, this state lies 17.6 meV per Fe below parallel spins. The list leaves out further states, from +15.5 up."]}}